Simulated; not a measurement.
{"step": "Ti(C2H5)F3* → Ti(C2H4)F3* + H*", "face": "Al₃Ti(110)", "about": "Part of a network of reactions for the thermal atomic layer deposition of Al3Ti on itself. The slab was cut from the crystal at rev-vdW-DF2's lattice (a = 3.833, c = 8.610 Å), and is 8.1 Å thick, with its lowest 57% of atoms held and Al outermost. In rev-vdW-DF2 it had the lowest surface energy of 23 endings of 9 low-index faces that aren't polar, each in its smallest cell, at chemical potentials midway between those of the film's equilibria with its two neighbouring solids. In rev-vdW-DF2's tests of this slab with Cl, CO and an adatom, a finer k-mesh than the energies' moved an energy of adsorption by up to 0.03 eV (1.9%), a wider cell (where the site was the same) by 0.007 eV (0.5%), and more held layers by 0.07 eV (4.5%), where the percentages are of those energies' mean size.", "method": "Plane-wave PAW DFT in our DFT code. rev-vdW-DF2 made the structures and vibrations, from starts that learned potentials proposed, and r²SCAN+rVV10, optB88-vdW and RPBE are single points on those structures. optB88-vdW is close kin to rev-vdW-DF2, so their agreement shows little, and RPBE has no dispersion, so it binds large fragments too weakly. A star marks what is adsorbed. Each fragment is alone in its cell on a clean face, where a film that grows is crowded and rough. Energies are electronic, with no zero-point energy unless they say so. The slab is Al66Ti18, with its lowest 48 atoms held, in a cell of 1.40 nm² by 25 Å, with a dipole correction. Its k-mesh is 2×2 shifted for structures and 3×3 shifted for energies, which are extrapolated from a Gaussian smearing of 0.2 eV. Each energy had a search for lower electronic states. rev-vdW-DF2's also tested for a magnet, and the other methods have spin only where it found one. Wavenumbers are with the slab held still, so by the reduced mass the stretch of a bond to one of its atoms is too low, by up to about half where that atom is much the lighter. Reactants and products are each at their lowest found, and apart, from runs that aren't among those timed here. Atoms count as bonded within 1.22 times the sum of their covalent radii plus 0.1 Å, and hollows of different stacking aren't told apart.", "search": "The learned potential PET-MAD began 18 scans and 40 guesses with the bonds half made, and refined the lowest, which it also tried at 24 other places. Another learned potential climbed from 32 copies of the lowest tops. DFT tried 3 of the lowest paths, and a lower one may exist. Moves between sites and conformers are taken to be faster than the step. One calculator jumped between all these structures, which is the likely cause of any warning on its trajectory's energy.", "known_errors": ["Against 15 barriers of small molecules on Ru, Rh, Ir and NiAl, derived from measurements (three are those of functionals that match molecular beams, one of them RPBE), the mean absolute error was 0.41 eV (46% of the mean size) in rev-vdW-DF2, 0.50 (55%) in r²SCAN+rVV10, 0.35 (39%) in optB88-vdW and 0.16 (18%) in RPBE. On average rev-vdW-DF2 put the 7 from the gas 0.56 eV (77%) too low, the 5 splittings on the surface 0.29 eV (31%) too low and the 3 recombinations 0.28 eV (22%) too high. In rev-vdW-DF2, 29 differences between them of over 0.2 eV (0.87 on average) were 58% off, and 86% had the right sign. So rev-vdW-DF2 missed our pass mark (0.2 eV and 25%, with differences under 50% off and 85% right in sign). RPBE met it. Trends between faces are barely tested. No measured case had a halogen, a precursor or a large ligand, or was on Mo or a silicide.", "In all 26 whole reactions that were checked against tabulated enthalpies (of metal halides, carbonyls and RuO₄), all four methods put the way from the gaseous precursor to the film too far uphill, by a mean 1.6 to 1.9 eV a molecule (47% to 57% of the mean size). Their spread doesn't show this error, and how it's shared among the steps is unknown.", "A random 162 steps were searched again on PET-MAD alone, about three times as hard and from another seed. In rev-vdW-DF2 its top was over 0.1 eV lower (about 14% of a typical barrier) in 24, and that much higher in 11. Only 10 of the lower ones were converged saddles that lead to the products, and those were at most 0.5 eV lower.", "As a test of the program alone, VASP made r²SCAN+rVV10 single points on the same structures for 1099 steps of smaller fragments without spin. Its barriers differed from our DFT code's by a mean 0.004 eV (0.6% of their mean size), and by at most 0.03."], "outcome": "The top is a saddle that was converged on DFT's forces, with a negative curvature along its mode. DFT relaxations from its two sides gave the structures before and after it. Those could stop at 0.05 eV/Å, so either may be a shelf and no true minimum.", "top_above_the_reactants_eV": {"rev-vdW-DF2": 0.76, "r²SCAN+rVV10": 0.76, "optB88-vdW": 0.76, "RPBE": 0.68, "range": "0.08 eV, 11% of their mean size (0.00 eV without RPBE)"}, "reaction_energy_eV": {"rev-vdW-DF2": 0.43, "r²SCAN+rVV10": 0.45, "optB88-vdW": 0.44, "RPBE": 0.6, "range": "0.17 eV, 35% of their mean size (0.02 eV without RPBE)", "signs": "agree"}, "rates": {"about": "By transition-state theory, at kT/h over the highest in free energy of the top and the two sides, with no tunnelling, diffusion or count of equivalent paths. Where two fragments meet, a constant is per site, and is to be multiplied by both coverages. The adsorbate's atoms vibrate harmonically on a rigid slab, with imaginary modes and those under 50 cm⁻¹ raised to that, which understates the entropy of what is loosely bound.", "°C": [200, 300, 400], "forward": {"rev-vdW-DF2_zero_point_change_to_the_top_eV": -0.12, "rev-vdW-DF2_prefactor_over_the_top_at_300_°C_per_s": "6.8e+12", "log10_rate_constant_per_s": {"rev-vdW-DF2": [6.0, 7.2, 8.1], "r²SCAN+rVV10": [6.0, 7.2, 8.1], "optB88-vdW": [6.0, 7.2, 8.1], "RPBE": [6.8, 7.9, 8.7], "range": [0.8, 0.7, 0.6], "range_without_RPBE": [0.0, 0.0, 0.0]}}, "backward": {"rev-vdW-DF2_zero_point_change_to_the_top_eV": 0.03, "rev-vdW-DF2_prefactor_over_the_top_at_300_°C_per_s": "4.1e+13", "log10_rate_constant_per_s": {"rev-vdW-DF2": [9.6, 10.4, 10.9], "r²SCAN+rVV10": [9.9, 10.6, 11.1], "optB88-vdW": [9.7, 10.5, 11.0], "RPBE": [12.3, 12.6, 12.8], "range": [2.7, 2.2, 1.9], "range_without_RPBE": [0.3, 0.2, 0.2]}}}, "in_rev-vdW-DF2": {"apart": {"Ti(C2H5)F3*": "Ti to 4 Al and 1 Ti; C to 1 Al; F to 1 Al (×3)", "Ti(C2H4)F3*": "Ti to 4 Al and 1 Ti; C to 1 Al (×2); F to 1 Al (×3)", "H*": "H to 2 Al and 1 Ti"}, "along_the_path": {"before": {"eV_against_the_top_on_the_structures_mesh": -0.1, "parting_C5–H7_Å": 1.21, "bonded": "Ti to 4 Al and 1 Ti; F to 1 Al (×3)"}, "top": {"eV_against_the_top_on_the_structures_mesh": 0.0, "parting_C5–H7_Å": 1.55, "bonded": "Ti to 4 Al and 1 Ti; H to 1 Al; F to 1 Al (×3)"}, "after": {"eV_against_the_top_on_the_structures_mesh": -0.1, "parting_C5–H7_Å": 2.24, "bonded": "Ti to 4 Al and 1 Ti; H to 1 Al; F to 1 Al (×3)"}}, "at_the_top": {"bonds_to_the_slab_Å": {"Ti1–Ti(s)": [2.79], "Ti1–Al(s)": [2.89, 2.9, 2.91, 2.93], "H7–Al(s)": [1.94], "F9–Al(s)": [1.84], "F10–Al(s)": [1.84], "F11–Al(s)": [1.85]}, "own_bonds_Å": {"Ti1–C2": 2.27, "Ti1–C5": 2.48, "C2–C5": 1.4, "Ti1–H7": 1.86, "Ti1–F9": 2.06, "Ti1–F10": 2.05, "Ti1–F11": 2.02}, "bader_charge_e": -1.66, "bader_charges_e": {"Ti1": 1.46, "C2": -0.19, "C5": -0.09, "F9": -0.86, "F10": -0.87, "F11": -0.86}, "work_function_eV": {"clean": 4.3, "with_it": 4.18}, "d_band_centre_of_the_bonded_atoms_when_clean_eV": 1.23, "largest_move_of_a_slab_atom_Å": 0.15, "wavenumbers_cm-1": "560i 81 98 112 136 147 161 171 188 211 308 328 349 379 393 411 424 446 505 739 802 841 1062 1109 1211 1241 1405 1435 1491 3020 3054 3099 3149", "structure_Å": "Ti1 0.00 0.00 1.50; C2 0.29 0.16 3.74; H3 -0.69 0.49 4.10; H4 0.59 -0.86 3.99; C5 1.25 1.10 3.34; H6 1.05 2.16 3.50; H7 1.24 1.34 1.81; H8 2.30 0.82 3.34; F9 -1.33 -1.52 1.87; F10 1.40 -1.47 1.78; F11 -1.33 1.49 1.83; Ti(s) 0.02 -0.02 -1.30; Al(s) -1.41 -2.13 0.13; Al(s) 1.39 2.06 0.01; Al(s) 1.42 -2.13 0.07; Al(s) -1.41 2.12 0.09"}}, "run_times": ["a search for a fragment's poses with the learned potential PET-MAD (95 atoms): 986 s on 16 vCPUs (Intel Xeon).", "a search for a step's saddles with the learned potential PET-MAD (95 atoms): 1,140 s on 16 vCPUs (AMD EPYC).", "rev-vdW-DF2 search for a saddle and its ends in our DFT code, with the learned potential PET-MAD choosing the steps, 2 runs (95 atoms): 385 to 601 s each on 16 vCPUs (Intel Xeon).", "rev-vdW-DF2 relaxation of a slab in our DFT code (84 atoms): 22 s on 16 vCPUs (AMD EPYC).", "rev-vdW-DF2 single point on a slab in our DFT code, with a search for lower electronic states, 3 runs (84 to 95 atoms): 16 to 228 s each on 16 vCPUs (AMD EPYC).", "r²SCAN+rVV10 single point on a slab in our DFT code, with a search for lower electronic states, 2 runs (84 to 95 atoms): 87 to 157 s each on 16 vCPUs (AMD EPYC, Intel Xeon).", "optB88-vdW single point on a slab in our DFT code, with a search for lower electronic states, 2 runs (84 to 95 atoms): 23 to 46 s each on 16 vCPUs (AMD EPYC).", "RPBE single point on a slab in our DFT code, with a search for lower electronic states, 2 runs (84 to 95 atoms): 21 to 70 s each on 16 vCPUs (AMD EPYC, Intel Xeon).", "searches for saddles and their ends with a learned potential, and not DFT (95 atoms): 34 s on one shared H100.", "rev-vdW-DF2 force constants of an adsorbate by finite differences in our DFT code, 2 runs (95 atoms): 534 to 801 s each on 16 vCPUs (AMD EPYC, Intel Xeon)."]}